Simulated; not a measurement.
{"fragment": "AlCl3F", "formula": "AlCl3F", "face": "RuAl(110)", "about": "Part of a network of reactions for the thermal atomic layer deposition of RuAl on itself. The slab was cut from the crystal at rev-vdW-DF2's lattice (a = 2.993 Å), and is 6.3 Å thick, with its lowest 50% of atoms held and Al and Ru outermost. In rev-vdW-DF2 its surface energy is 42% above that of the lowest face that was tried, (100), at chemical potentials midway between those of the film's equilibria with its two neighbouring solids. In rev-vdW-DF2's tests of this slab with Cl, CO and an adatom, a finer k-mesh than the energies' moved an energy of adsorption by up to 0.007 eV (0.4%), a wider cell (where the site was the same) by 0.01 eV (0.6%), and more held layers by 0.05 eV (2.7%), where the percentages are of those energies' mean size. The clean slab has no moment in rev-vdW-DF2, but r²SCAN+rVV10 has a magnetic state that is 1 meV an atom lower, which isn't used.", "method": "Plane-wave PAW DFT. rev-vdW-DF2 made the structures and vibrations, from starts that learned potentials proposed, and r²SCAN+rVV10, optB88-vdW and RPBE are single points on those structures. optB88-vdW is close kin to rev-vdW-DF2, so their agreement shows little, and RPBE has no dispersion, so it binds large fragments too weakly. A star marks what is adsorbed. Each fragment is alone in its cell on a clean face, where a film that grows is crowded and rough. Energies are electronic, with no zero-point energy unless they say so. The slab is Al32Ru32, with its lowest 32 atoms held, in a cell of 1.01 nm² by 25 Å, with a dipole correction. Its k-mesh is 2×2 shifted for structures and 3×3 for energies, which are extrapolated from a Gaussian smearing of 0.2 eV. Each energy had a search for lower electronic states. rev-vdW-DF2's also tested for a magnet, and the other methods have spin only where it found one. Free molecules and solids were relaxed in rev-vdW-DF2 too, in cells and meshes of their own, and each method has one cutoff for them and the slab. Atoms count as bonded within 1.22 times the sum of their covalent radii plus 0.1 Å, and hollows of different stacking aren't told apart. Wavenumbers are with the slab held still, so by the reduced mass the stretch of a bond to one of its atoms is too low, by up to about half where that atom is much the lighter.", "search": "The learned potential PET-MAD relaxed 112 starts, which were made by docking it at random sites. It then tried 96 changes to the lowest. Another learned potential relaxed 144 more starts. DFT relaxed 5 of the proposed structures.", "known_errors": ["Against 9 binding energies of H, O and small molecules on Ru, Rh and Ir, derived from measurements, the mean absolute error was 0.33 eV (29% of the mean size) in rev-vdW-DF2, 0.49 (43%) in r²SCAN+rVV10, 0.33 (29%) in optB88-vdW and 0.29 (25%) in RPBE. In rev-vdW-DF2, all of them were too strong. RPBE's error is mostly that of NH₃ and two alkanes, which it binds too weakly or not at all. In rev-vdW-DF2, 7 differences between them of over 0.2 eV (0.61 on average) were 25% off, and 100% had the right sign. So rev-vdW-DF2 missed our pass mark (0.2 eV and 25%, with differences under 50% off and 85% right in sign). Trends between faces are barely tested. No measured case had a halogen, a precursor or a large ligand, or was on Mo or a compound.", "In all 26 whole reactions that were checked against tabulated enthalpies (of metal halides, carbonyls and RuO₄), all four methods put the way from the gaseous precursor to the film too far uphill, by a mean 1.6 to 1.9 eV a molecule (47% to 57% of the mean size). Their spread doesn't show this error, and how it's shared among the steps is unknown.", "A random 75 early fragments were searched again, about three times as hard and from another seed. In rev-vdW-DF2 that found a state over 0.1 eV lower (3% of a mean formation energy) in 6 of them, by at most 0.8 eV. The larger ones among them had had about 50 to 65 starts on PET-MAD, where later ones have 112."], "first_starts_that_became_something_else_on_PET-MAD": {"AlCl2F* + Cl*": 53, "AlClF* + 2 Cl*": 29, "AlF* + 3 Cl*": 1, "AlCl3* + F*": 1, "others": 1}, "formation_energy_eV": {"reaction": "Al(solid) + 3 HCl(g) + HF(g) → AlCl3F* + 2 H2(g)", "rev-vdW-DF2": -6.43, "r²SCAN+rVV10": -6.88, "optB88-vdW": -6.87, "RPBE": -5.02, "range": "1.86 eV, 30% of their mean size (0.45 eV without RPBE)", "signs": "agree"}, "in_rev-vdW-DF2": {"bonded": "Cl to 1 Ru (×2); F to 1 Al", "bonds_to_the_slab_Å": {"Cl2–Ru(s)": [2.56], "Cl4–Ru(s)": [2.56], "F5–Al(s)": [2.03]}, "own_bonds_Å": {"Al1–Cl2": 2.18, "Al1–Cl3": 2.09, "Al1–Cl4": 2.18, "Al1–F5": 1.74}, "bader_charge_e": -0.77, "bader_charges_e": {"Al1": 2.44, "Cl2": -0.74, "Cl3": -0.79, "Cl4": -0.74, "F5": -0.94}, "work_function_eV": {"clean": 4.91, "with_it": 5.43}, "d_band_centre_of_the_bonded_atoms_when_clean_eV": -0.83, "largest_move_of_a_slab_atom_Å": 0.12, "wavenumbers_cm-1": "44 45 55 74 92 114 147 179 201 204 249 364 448 535 630", "poses_and_their_eV_above_it_on_the_structures_mesh": [["Cl to 1 Ru (×2); F to 1 Al", 0.0], ["Cl to 1 Al; Cl to 1 Ru (×2)", 0.03], ["Cl to 1 Ru (×2); Cl to 1 Al", 0.03], ["Cl to 1 Ru (×2); F to 1 Al", 0.15], ["Cl to 1 Ru; F to 1 Ru", 0.28]], "structure_Å": "Al1 0.00 0.00 3.20; Cl2 0.11 2.09 2.60; Cl3 0.46 -0.32 5.21; Cl4 -1.94 -0.80 2.60; F5 1.12 -0.79 2.12; Ru(s) 0.10 1.85 0.05; Ru(s) -1.71 -0.71 0.05; Al(s) 0.92 -0.65 0.11"}, "run_times": ["a search for a fragment's poses with the learned potential PET-MAD (69 atoms): 437 s on 16 vCPUs (AMD EPYC).", "relaxations with a learned potential, and not DFT (69 atoms): 23 s on one shared H100.", "rev-vdW-DF2 relaxation of a slab, 6 runs (64 to 69 atoms): 22 to 122 s each on 16 vCPUs (AMD EPYC, Intel Xeon).", "rev-vdW-DF2 single point on a slab, with a search for lower electronic states, 4 runs (64 to 69 atoms): 15 to 615 s each on 16 vCPUs (AMD EPYC, Intel Xeon).", "r²SCAN+rVV10 single point on a slab, with a search for lower electronic states, 2 runs (64 to 69 atoms): 98 to 202 s each on 16 vCPUs (AMD EPYC, Intel Xeon).", "optB88-vdW single point on a slab, with a search for lower electronic states, 2 runs (64 to 69 atoms): 29 to 34 s each on 16 vCPUs (AMD EPYC).", "RPBE single point on a slab, with a search for lower electronic states, 2 runs (64 to 69 atoms): 24 to 26 s each on 16 vCPUs (AMD EPYC).", "rev-vdW-DF2 force constants of an adsorbate by finite differences in the DFT code (69 atoms): 328 s on 16 vCPUs (AMD EPYC)."]}